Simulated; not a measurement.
{"formula": "SrRh4Sb2", "space_group": "P4_2/mnm", "property": "relaxed structure and formation energy", "method": {"name": "r²SCAN", "program": "dft", "known_error": "On compounds other than oxides and halides in our tests, it missed measured formation enthalpies by 0.06 eV per atom and volumes by 1.6% on average. Its competing phases and elements may have used any of our builds. Put on one zero, their energies agreed within 0.13 meV per atom in nine of ten, but about one magnetic run in fifty ended in another state."}, "notes": ["A learned potential took the relaxation's first steps, and DFT finished it. No distortion of lower symmetry was looked for, except any that an order of spins or orbitals brings, so the crystal may be unstable against one.", "The values with spin–orbit coupling rest on a further run, with no atom moved. All the others leave it out.", "The hull is built from a list of measured and predicted phases of these elements, in the same method. Most of those were relaxed by a learned potential and then loosely by DFT, which in a few left the potential's cell as it was.", "In our tests the cohesive energies of 22 transition metals missed by 0.4 eV per atom on average, and a compound carries its elements' errors in proportion.", "The states at the Fermi level are averaged over about 0.1 eV.", "The formation energy is relative to fcc Sr (ferromagnetic in r²SCAN, unlike the real metal; the moments lower that metal by about 8 meV per Sr atom), fcc Rh and rhombohedral Sb.", "Our list of phases has no other structure of this formula, so none was compared."], "structure": {"cell": {"a": 8.116, "c": 4.033}, "sites": [["Sr", "2a", 0, 0, 0], ["Rh", "8i", 0.1519, 0.5765, 0], ["Sb", "4f", 0.2724, 0.2724, 0]], "relaxed_in": "r²SCAN", "before_relaxation": {"source": "a calculated one from the Alexandria database", "space_group": "P4_2/mnm", "cell": {"a": 8.156, "c": 4.078}, "sites": [["Sr", "2a", 0, 0, 0], ["Rh", "8i", 0.1528, 0.5777, 0], ["Sb", "4f", 0.2726, 0.2726, 0]]}}, "values": {"formation_energy_eV_per_atom": -0.549, "energy_above_hull_meV_per_atom": 26, "cohesive_energy_eV_per_atom": 4.64, "band_gap_eV": 0.0, "states_at_fermi_level_per_eV_per_atom": 0.65, "unenhanced_sommerfeld_coefficient_mJ_per_K2_per_mol_of_atoms": 1.53, "density_g_per_cm3": 9.29, "volume_Å3_per_atom": 18.97, "magnetic_order": "none", "formation_energy_with_spin_orbit_eV_per_atom": -0.545, "band_gap_with_spin_orbit_eV": 0.0, "states_at_fermi_level_with_spin_orbit_per_eV_per_atom": 0.66, "dimensions_of_bonding": 3, "is_polar": false, "nearest_neighbours_Å": {"Rh–Sb": 2.64, "Sr–Sb": 3.13}, "neighbours": {"Sr": "6 Sb (2 at 3.13 and 4 at 3.30 Å), 12 Rh (8 at 3.53 and 4 at 3.65 Å) and 2 Sr at 4.03 Å", "Rh": "3 Sb (2 at 2.64 and 1 at 2.65 Å), 6 Rh (1 at 2.76, 4 at 2.81 and 1 at 3.12 Å) and 3 Sr (2 at 3.53 and 1 at 3.65 Å)", "Sb": "6 Rh (4 at 2.64 and 2 at 2.65 Å) and 3 Sr (1 at 3.13 and 2 at 3.30 Å)"}, "lowest_mixture_of_other_formulas": [{"formula": "SrRh3Sb2", "space_group": "C2/m", "share_of_atoms": 0.857, "formation_energy_eV_per_atom": -0.67, "structure_is_from": "Alexandria"}, {"formula": "Rh", "share_of_atoms": 0.143}], "energy_above_that_mixture_meV_per_atom": 26}, "notes_on_the_results": {"notes": ["The relaxed crystal is itself among the listed phases, one from Alexandria.", "No lower state came from starting with parallel or opposed spins."]}, "run_times": {"relaxation_and_ground_state": ["The learned potential PET-MAD, first guess at the structure, which DFT may not use (14 atoms): 14 s on 4 vCPUs (Intel Xeon).", "r²SCAN single point, 11 runs (14 atoms): from 13 s (108 k-points, light settings) to 52 s (108 k-points, spin-polarised, light settings) on 4 vCPUs (AMD EPYC), summing to 4.7 min.", "r²SCAN single point (28 atoms, 81 k-points, spin-polarised, light settings): 24 s on 16 vCPUs (AMD EPYC).", "r²SCAN relaxation (14 atoms, 160 k-points, 6 steps): 12 s on 16 vCPUs (AMD EPYC).", "r²SCAN single point with band energies (14 atoms, 160 k-points, bands at 108 k-points): 17 s on 16 vCPUs (AMD EPYC).", "r²SCAN single point with density of states (14 atoms, 64 k-points, 512-point k-mesh for the density of states): 23 s on 4 vCPUs (AMD EPYC).", "r²SCAN+SOC single point with density of states (14 atoms, 64 k-points, 512-point k-mesh for the density of states): 38 s on 16 vCPUs (AMD EPYC).", "Together these used 45 vCPU-minutes."]}}